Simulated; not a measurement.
{"formula": "Ac3Ni2MnO9", "space_group": "P-3m1", "property": "magnetic ground state among collinear orders", "method": {"name": "r²SCAN+U (U = 2.4 eV on Ni and 1.7 eV on Mn)", "program": "dft", "known_error": "On oxides and halides with a U in our tests, it told rightly whether a magnet has a net moment or is an antiferromagnet in 158 of 184, missed measured ordered moments by 0.3 μB on average, and gave an order to 10 of 11 that really have none."}, "notes": ["The moments are spins alone, and a site's is that within a sphere whose radius is about 0.4 of its atom's shortest bond.", "A label such as O1 counts that element's sites, in the structure's order.", "The values with spin–orbit coupling rest on a further run, with no atom moved and the spins started along c. All the others leave it out.", "The polarisation is averaged over about 0.1 eV."], "caution": "Some of these results are doubtful; see the notes after them.", "structure": {"cell": {"a": 5.541, "c": 6.801}, "sites": [["Ni", "2d", "1/3", "2/3", 0.3316], ["Mn", "1a", 0, 0, 0], ["Ac", "1b", 0, 0, 0.5], ["Ac", "2d", "1/3", "2/3", 0.8274], ["O", "3f", 0.5, 0, 0.5], ["O", "6i", 0.1625, 0.8375, 0.1619]], "relaxed_in": "r²SCAN+U (U = 2.4 eV on Ni and 1.7 eV on Mn)", "starting_structure": "a calculated one from the Alexandria database"}, "values": {"magnetic_order": "ferromagnetic", "kind_of_order_is_decided_in_this_method": true, "net_moment_μB_per_formula_unit": 6.0, "magnetisation_T": 0.39, "site_moments_μB": {"Ni": 1.44, "Mn": 2.81, "O1": -0.08}, "spin_polarisation_at_fermi_level_percent": 100, "whole_band_gap_of_the_insulating_spin_eV": 3.18, "with_spin_orbit": {"sizes_of_spin_moments_μB": {"Ni": 1.44, "Mn": 2.81}, "net_spin_moment_μB_per_formula_unit": 6.0}, "without_it_on_the_same_k_points": {"sizes_of_spin_moments_μB": {"Ni": 1.44, "Mn": 2.81}, "net_spin_moment_μB_per_formula_unit": 6.0}, "list_of_orders": [{"order": "parallel spins", "energy_meV_per_magnetic_atom": 0}, {"order": "spins opposed in 1/6 of the Mn–Ni pairs at 3.91 Å and 1/6 of the Ni–Ni pairs at 3.93 Å", "energy_meV_per_magnetic_atom": 43}, {"order": "spins opposed in 1/3 of the Mn–Ni pairs at 3.91 Å and 1/3 of the Ni–Ni pairs at 3.93 Å", "energy_meV_per_magnetic_atom": 82}, {"order": "Mn opposed to Ni (spins opposed in all of the Mn–Ni pairs at 3.91 Å and none of the Ni–Ni pairs at 3.93 Å)", "energy_meV_per_magnetic_atom": 117}, {"order": "spins opposed in all of the Mn–Ni pairs at 3.91 Å and all of the Ni–Ni pairs at 3.93 Å", "energy_meV_per_magnetic_atom": 286}]}, "ground_state": {"method": "r²SCAN+U", "program": "dft", "energy_above_hull_meV_per_atom": 9}, "notes_on_the_results": {"notes": ["By their coarse meshes of k-points, the list's energies can be several meV off.", "The pairs that O bridges at over 140° are Mn–O–Ni at 3.91 Å (180°); and Ni–O–Ni at 3.93 Å (180°).", "This is the lowest state found from ten collinear starts. The list's distances and energies, per Ni or Mn atom, are from rougher runs with fewer k-points, on the structure relaxed from parallel spins. With the two compared states relaxed and with the full k-points, the best other state of short period (spins opposed in 1/3 of the Mn–Ni pairs at 3.91 Å and 1/3 of Ni–Ni at 3.93 Å) lies 68 meV per Ni or Mn atom higher. An order that turns over less often, as with two layers up and two down, or unevenly, as with one spin in four, lies closer to parallel spins, at +39 meV per Ni or Mn atom with the full k-points, but isn't counted as the best other state. The list leaves out further states, from +111 up.", "The electrons with a U may settle in several states, and this is the lowest that a search found in this cell.", "It is a half-metal, with its gap in the minority spin.", "The crystal comes out as a metal with its U, which suits insulators: a U favours moments, and an order of charges or orbitals that would open a gap can be missed."]}}